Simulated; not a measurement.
{"material": "amorphous Si₀.₆Zn₀.₄O₁.₆ on monolayer WSe₂", "family": "amorphous insulators on monolayer channels", "design": {"channel": "WSe2", "host": "Si", "guest": "Zn", "share": 0.4, "nitrogen": 0}, "what": "one periodic stack of amorphous Si₀.₆Zn₀.₄O₁.₆ and monolayer WSe₂, with two interfaces", "formula": "W12Zn22H8O92Se24Si33", "method": "A stack is periodic, with one perfect trigonal prismatic sheet of 12 formula units between the two faces of a film of the insulator. The film was melted and quenched alone by the learned potential PET-MAD, with every mass set to 25 u, and four hydrogens on each face, which extra anions balance (two H₂O in an oxide). Restraints kept it within 21 Å, the anions apart, and each hydrogen on an anion near its face. That potential, with D3's dispersion, laid the sheet on the film and set the stack's height. Then r²SCAN+rVV10 relaxed its atoms for up to about eight steps at Γ, and r²SCAN at one other k-point lined up the sheet and the film's middle by the potentials at their atoms. The insulator's edges are medians over 6 cells of the glass alone, which PET-MAD quenched and r²SCAN relaxed. They are from PBE0 with 1/ε∞ of exact exchange, in one snapshot of PET-MAD's zero-point and 300 K vibrations. The sheet is cut from the 2H crystal, as r²SCAN+rVV10 relaxes that. Its edges are the free sheet's in HSE06, each moved as spin–orbit coupling moves r²SCAN's. The code is our DFT code, but for the crystal, the spin–orbit shifts and the glass's ε∞, which are VASP's.", "check_against_measurements": {"summary": "This method failed its check, against 20 barriers for holes by photoemission on MoS₂ and WS₂ of one or more layers. A change of insulator was 1.31 eV off (root mean square), where 0.5 was allowed and predicting no change gives 1.28. The values were 1.0 eV off, and the worst, one each of TiO₂ and ZnO, 2.5 eV. Three changes of channel on silica were 0.95 eV off, against 0.57. Six conduction edges by internal photoemission were from 0.4 eV too low to 1.4 eV too high. These figures are from before hydrogen was tethered to the anions in the melt. The channel's gap, which the barrier for electrons subtracts, is unchecked, as are the density, the permittivity and the bonds.", "properties": {}}, "caveats": ["The barriers rest on the dipoles of the film's faces, which the potential and the assumed amount of hydrogen set, and the standard errors leave that out. The potential feels no long-range field, and nothing keeps a film unpolarised. So a stack's barriers are for the film's middle, between faces whose own can differ by 2 eV. An insulator that is grown on a sheet may meet it quite differently, and its screening of the sheet's gap isn't included.", "A stack has a gap if r²SCAN gives it over 0.3 eV at its one k-point. The others are averaged in, and the mean is unsound if they are the majority.", "By our own rule, a cell is partly crystallised if its cations' strongest Bragg peak is over half a perfect crystal's. Glassy ones have 0.15 to 0.4 of it, and some lie between.", "The hybrid's gaps of these glasses can miss those of real films by about 2 eV either way. Silica's is 9.9 eV against a measured 8.9 (Afanas'ev and Stesmans, 2000).", "The quick quench leaves defects in some films, such as molecules of water, or silicon with under four anions."], "against_photoemission": "This very pair wasn't compared. In the check's SiO₂ on multilayer WSe₂, the insulator's conduction edge over the channel's valence edge is 0.41 eV below one group's measured value. This design may miss by another amount.", "this_stack": {"electron_barrier_ev": 1.562, "hole_barrier_ev": 3.693, "r2scan_gap_at_one_k_point_ev": 2.156}, "mean_of_all_stacks": {"electron_barrier_ev": 1.11, "hole_barrier_ev": 4.145, "percent_with_a_gap": 93.75}, "partly_crystallised": false, "strongest_bragg_peak_of_the_cations": 0.191, "closest_pair_across_without_hydrogen": {"atoms": "Se–Zn", "angstrom": 2.66}, "hydrogens_on_no_anion": 0, "oxygens_with_two_or_more_hydrogens": 1, "silicons_with_under_four_anions": 0, "quench_ps": 14.4, "structure_from_learned_potential": {"lattice_angstrom": [[11.424, 0.0, 0.0], [-5.712, 9.894, 0.0], [0.0, 0.0, 26.912]], "sites_fractional": [["W", 0.1556, 0.6448, 0.0619], ["Se", 0.8214, 0.3108, 0.0005], ["Se", 0.8206, 0.3111, 0.1246], ["W", 0.323, 0.9792, 0.0617], ["Se", 0.9876, 0.6446, 0.0002], ["Se", 0.9879, 0.6434, 0.1227], ["W", 0.1556, 0.1458, 0.0614], ["Se", 0.8187, 0.8091, 0.0022], ["Se", 0.8226, 0.8124, 0.1245], ["W", 0.3213, 0.4772, 0.0626], ["Se", 0.9864, 0.1441, 0.0005], ["Se", 0.989, 0.1439, 0.1243], ["W", 0.4884, 0.8119, 0.0628], ["Se", 0.1535, 0.4759, 0.0011], ["Se", 0.1543, 0.478, 0.1241], ["W", 0.4878, 0.3111, 0.062], ["Se", 0.1549, 0.9781, 1.0], ["Se", 0.1572, 0.9807, 0.1225], ["W", 0.6533, 0.6433, 0.0637], ["Se", 0.3218, 0.3121, 0.9998], ["Se", 0.321, 0.3105, 0.124], ["W", 0.8209, 0.9782, 0.0627], ["Se", 0.4892, 0.6447, 0.0016], ["Se", 0.4863, 0.6442, 0.1249], ["W", 0.655, 0.1449, 0.0624], ["Se", 0.3227, 0.812, 0.0006], ["Se", 0.3207, 0.812, 0.124], ["W", 0.8198, 0.4762, 0.0622], ["Se", 0.4895, 0.1455, 1.0], ["Se", 0.4881, 0.145, 0.1241], ["W", 0.9886, 0.8122, 0.0622], ["Se", 0.6543, 0.4792, 0.0006], ["Se", 0.6537, 0.476, 0.1244], ["W", 0.9866, 0.3102, 0.0628], ["Se", 0.655, 0.9779, 0.0006], ["Se", 0.6551, 0.9787, 0.1246], ["O", 0.1133, 0.4682, 0.6754], ["Zn", 0.6232, 0.9615, 0.7141], ["Zn", 0.2167, 0.8381, 0.6229], ["Zn", 0.9551, 0.6716, 0.7057], ["O", 0.0206, 0.2142, 0.2558], ["O", 0.3983, 0.571, 0.3346], ["O", 0.327, 0.736, 0.3737], ["O", 0.5512, 0.9772, 0.6568], ["Si", 0.2543, 0.612, 0.6781], ["O", 0.1755, 0.0716, 0.8733], ["O", 0.2041, 0.7584, 0.4542], ["O", 0.2936, 0.9618, 0.8043], ["Zn", 0.1169, 0.9007, 0.8418], ["O", 0.0941, 0.6931, 0.2764], ["O", 0.985, 0.7172, 0.8657], ["Zn", 0.9508, 0.6494, 0.2261], ["Si", 0.5689, 0.3261, 0.3465], ["Si", 0.2493, 0.4434, 0.4714], ["Si", 0.4447, 0.0029, 0.8232], ["O", 0.9978, 0.0047, 0.7258], ["O", 0.2386, 0.672, 0.8208], ["Zn", 0.8362, 0.3548, 0.4106], ["O", 0.6371, 0.5177, 0.4802], ["O", 0.0269, 0.8281, 0.2103], ["O", 0.5876, 0.2365, 0.7127], ["O", 0.1369, 0.5219, 0.3317], ["Si", 0.7847, 0.8811, 0.3092], ["O", 0.5742, 0.5422, 0.7039], ["O", 0.2886, 0.3427, 0.261], ["O", 0.2702, 0.9817, 0.5705], ["O", 0.4641, 0.838, 0.4536], ["O", 0.7365, 0.9155, 0.7524], ["O", 0.9726, 0.7435, 0.4643], ["Zn", 0.514, 0.4021, 0.8401], ["O", 0.7773, 0.987, 0.8642], ["O", 0.7987, 0.4856, 0.2316], ["Si", 0.7325, 0.3357, 0.7328], ["Zn", 0.5698, 0.3165, 0.4655], ["O", 0.2435, 0.7008, 0.7242], ["Si", 0.5489, 0.5954, 0.3483], ["Zn", 0.193, 0.918, 0.2457], ["O", 0.3681, 0.9762, 0.4021], ["O", 0.0663, 0.7271, 0.7668], ["O", 0.42, 0.8906, 0.8679], ["Si", 0.689, 0.2826, 0.8486], ["Si", 0.9763, 0.6201, 0.5869], ["O", 0.3913, 0.4277, 0.6354], ["Si", 0.6945, 0.58, 0.7412], ["O", 0.8931, 0.4807, 0.3232], ["Si", 0.3118, 0.1356, 0.5769], ["O", 0.2348, 0.2226, 0.697], ["Si", 0.5526, 0.8435, 0.5022], ["O", 0.1717, 0.1813, 0.7895], ["Si", 0.1943, 0.2123, 0.8498], ["Si", 0.1442, 0.64, 0.7726], ["O", 0.6255, 0.7525, 0.491], ["O", 0.3424, 0.3424, 0.8582], ["O", 0.1293, 0.1778, 0.3322], ["O", 0.5297, 0.1552, 0.8449], ["O", 0.1973, 0.2832, 0.4729], ["O", 0.4082, 0.5186, 0.4844], ["Zn", 0.1282, 0.8718, 0.5153], ["O", 0.2028, 0.1786, 0.6001], ["O", 0.0272, 0.6812, 0.6439], ["O", 0.4458, 0.783, 0.5473], ["O", 0.9454, 0.4699, 0.5765], ["Si", 0.254, 0.18, 0.4824], ["O", 0.3208, 0.6409, 0.9077], ["O", 0.7991, 0.9268, 0.2504], ["Si", 0.8355, 0.8826, 0.8693], ["O", 0.6568, 0.3473, 0.3963], ["O", 0.5488, 0.4569, 0.3346], ["Zn", 0.9604, 0.944, 0.2219], ["O", 0.8221, 0.7397, 0.7324], ["O", 0.7177, 0.7292, 0.8775], ["O", 0.673, 0.4086, 0.8708], ["O", 0.9504, 0.9373, 0.9115], ["O", 0.2365, 0.4877, 0.4144], ["O", 0.7076, 0.059, 0.4224], ["Zn", 0.9033, 0.1877, 0.8738], ["O", 0.9339, 0.909, 0.3277], ["O", 0.5323, 0.9769, 0.7808], ["O", 0.8482, 0.29, 0.2619], ["Si", 0.0434, 0.6723, 0.4352], ["O", 0.8547, 0.3243, 0.7059], ["O", 0.3578, 0.9365, 0.2621], ["O", 0.1455, 0.0726, 0.2447], ["Zn", 0.4738, 0.0951, 0.669], ["O", 0.0285, 0.2484, 0.7307], ["O", 0.5853, 0.166, 0.4819], ["O", 0.4152, 0.2107, 0.626], ["Si", 0.0487, 0.6068, 0.3257], ["Si", 0.3438, 0.8318, 0.4214], ["O", 0.0832, 0.2468, 0.8714], ["O", 0.777, 0.501, 0.7242], ["Zn", 0.9709, 0.4159, 0.5138], ["O", 0.162, 0.0066, 0.3807], ["O", 0.667, 0.9984, 0.5142], ["O", 0.1732, 0.4894, 0.5106], ["O", 0.6663, 0.7261, 0.3181], ["Si", 0.3095, 0.2677, 0.6441], ["O", 0.7474, 0.3221, 0.7922], ["O", 0.5731, 0.6269, 0.4065], ["Zn", 0.8015, 0.1044, 0.2502], ["O", 0.8632, 0.6559, 0.5703], ["Si", 0.8294, 0.0933, 0.3851], ["Zn", 0.8163, 0.6338, 0.5046], ["O", 0.781, 0.2458, 0.8814], ["O", 0.3732, 0.5872, 0.6977], ["Si", 0.0439, 0.0364, 0.3627], ["Si", 0.2789, 0.5779, 0.3649], ["O", 0.0487, 0.4783, 0.7674], ["O", 0.9481, 0.0592, 0.4018], ["O", 0.3699, 0.229, 0.5268], ["O", 0.1217, 0.7224, 0.556], ["O", 0.0574, 0.6912, 0.3748], ["O", 0.499, 0.7271, 0.8338], ["O", 0.2826, 0.9644, 0.6765], ["O", 0.9673, 0.5133, 0.4473], ["O", 0.3577, 0.1977, 0.4354], ["O", 0.6083, 0.0647, 0.2449], ["Si", 0.5622, 0.6032, 0.4662], ["Zn", 0.2514, 0.6543, 0.5505], ["Si", 0.3663, 0.7311, 0.8578], ["Si", 0.8651, 0.8918, 0.7553], ["O", 0.289, 0.6977, 0.6273], ["O", 0.6506, 0.5512, 0.798], ["Si", 0.6997, 0.1259, 0.477], ["O", 0.1384, 0.03, 0.4897], ["O", 0.896, 0.2505, 0.3683], ["O", 0.7582, 0.9944, 0.3359], ["O", 0.5699, 0.7025, 0.6322], ["Zn", 0.0012, 0.3237, 0.3079], ["O", 0.6418, 0.3044, 0.2983], ["Si", 0.4843, 0.5717, 0.6643], ["Si", 0.1507, 0.2012, 0.2716], ["Zn", 0.6423, 0.9199, 0.8151], ["O", 0.9097, 0.892, 0.8134], ["Zn", 0.7846, 0.6075, 0.8578], ["Si", 0.7943, 0.3916, 0.2759], ["O", 0.4195, 0.1891, 0.3467], ["Si", 0.0108, 0.377, 0.7191], ["Si", 0.325, 0.0883, 0.3904], ["O", 0.8482, 0.2595, 0.4773], ["Zn", 0.5052, 0.8225, 0.6164], ["Zn", 0.2399, 0.902, 0.7385], ["Si", 0.1098, 0.1662, 0.7356], ["H", 0.6113, 0.1418, 0.2614], ["H", 0.363, 0.3709, 0.2838], ["H", 0.3344, 0.858, 0.2822], ["H", 0.5076, 0.9956, 0.2487], ["H", 0.0011, 0.7113, 0.9006], ["H", 0.0471, 0.0065, 0.9008], ["H", 0.5549, 0.7008, 0.8541], ["H", 0.2783, 0.5444, 0.9027]]}, "structure_after_r2scan": {"lattice_angstrom": [[11.424, 0.0, 0.0], [-5.712, 9.894, 0.0], [0.0, 0.0, 26.912]], "sites_fractional": [["W", 0.1512, 0.6079, 0.0649], ["Se", 0.8183, 0.2751, 0.0033], ["Se", 0.815, 0.2735, 0.1279], ["W", 0.3195, 0.9422, 0.0635], ["Se", 0.9833, 0.6071, 0.0029], ["Se", 0.9841, 0.6092, 0.1264], ["W", 0.1515, 0.1082, 0.0639], ["Se", 0.8142, 0.7714, 0.0029], ["Se", 0.815, 0.7719, 0.1262], ["W", 0.316, 0.4402, 0.0648], ["Se", 0.982, 0.1088, 0.0034], ["Se", 0.9825, 0.1031, 0.127], ["W", 0.4832, 0.7738, 0.0645], ["Se", 0.1481, 0.4394, 0.0033], ["Se", 0.1511, 0.4419, 0.1277], ["W", 0.483, 0.2739, 0.0638], ["Se", 0.1512, 0.9411, 0.0016], ["Se", 0.1549, 0.9428, 0.1246], ["W", 0.6482, 0.6055, 0.0648], ["Se", 0.3165, 0.2749, 0.0017], ["Se", 0.3171, 0.2738, 0.1264], ["W", 0.8148, 0.9386, 0.0644], ["Se", 0.4831, 0.6065, 0.0026], ["Se", 0.4824, 0.607, 0.127], ["W", 0.6507, 0.1079, 0.0646], ["Se", 0.3169, 0.7742, 0.0026], ["Se", 0.3179, 0.7758, 0.1267], ["W", 0.8157, 0.4402, 0.0653], ["Se", 0.4857, 0.1087, 0.0014], ["Se", 0.4837, 0.1082, 0.1263], ["W", 0.9838, 0.7754, 0.0643], ["Se", 0.6507, 0.4409, 0.0023], ["Se", 0.6475, 0.4387, 0.1268], ["W", 0.9828, 0.2747, 0.0662], ["Se", 0.6498, 0.9406, 0.0021], ["Se", 0.6494, 0.9406, 0.1267], ["O", 0.1206, 0.4706, 0.6763], ["Zn", 0.6209, 0.9629, 0.7175], ["Zn", 0.2218, 0.846, 0.6225], ["Zn", 0.9601, 0.6783, 0.7059], ["O", 0.0156, 0.228, 0.2554], ["O", 0.3993, 0.5867, 0.3345], ["O", 0.3256, 0.7467, 0.3749], ["O", 0.5553, 0.978, 0.6581], ["Si", 0.2595, 0.6167, 0.6783], ["O", 0.1819, 0.0703, 0.8749], ["O", 0.2028, 0.7732, 0.4537], ["O", 0.2989, 0.9635, 0.8053], ["Zn", 0.1212, 0.9001, 0.844], ["O", 0.0901, 0.7002, 0.274], ["O", 0.9902, 0.7143, 0.8645], ["Zn", 0.943, 0.6707, 0.2278], ["Si", 0.5672, 0.3417, 0.3462], ["Si", 0.2495, 0.455, 0.4704], ["Si", 0.4489, 0.0032, 0.8249], ["O", 0.9989, 0.0073, 0.7264], ["O", 0.2428, 0.6776, 0.8206], ["Zn", 0.8358, 0.3715, 0.4081], ["O", 0.6376, 0.5332, 0.4802], ["O", 0.0066, 0.8476, 0.2147], ["O", 0.594, 0.2406, 0.711], ["O", 0.1357, 0.535, 0.3314], ["Si", 0.7854, 0.8979, 0.3068], ["O", 0.58, 0.5458, 0.7023], ["O", 0.2817, 0.3708, 0.2597], ["O", 0.2782, 0.991, 0.5697], ["O", 0.4631, 0.8546, 0.4544], ["O", 0.7382, 0.9165, 0.7539], ["O", 0.9732, 0.7586, 0.4636], ["Zn", 0.5194, 0.4023, 0.8411], ["O", 0.7839, 0.9872, 0.8664], ["O", 0.7931, 0.5038, 0.2332], ["Si", 0.738, 0.3392, 0.7322], ["Zn", 0.5708, 0.3318, 0.4649], ["O", 0.2471, 0.7048, 0.724], ["Si", 0.5506, 0.6125, 0.3473], ["Zn", 0.1882, 0.9497, 0.2372], ["O", 0.3672, 0.9897, 0.4012], ["O", 0.0715, 0.7339, 0.7663], ["O", 0.4234, 0.8902, 0.8691], ["Si", 0.6941, 0.2838, 0.8484], ["Si", 0.9795, 0.6336, 0.5861], ["O", 0.3885, 0.4297, 0.6366], ["Si", 0.6978, 0.5819, 0.7408], ["O", 0.8908, 0.4926, 0.3237], ["Si", 0.3152, 0.1433, 0.5769], ["O", 0.2369, 0.2237, 0.6984], ["Si", 0.5536, 0.8591, 0.502], ["O", 0.1736, 0.1768, 0.7909], ["Si", 0.1992, 0.2098, 0.8513], ["Si", 0.1481, 0.6458, 0.7727], ["O", 0.6263, 0.7683, 0.4901], ["O", 0.3471, 0.3414, 0.8577], ["O", 0.1343, 0.1915, 0.3292], ["O", 0.5352, 0.1559, 0.8458], ["O", 0.1999, 0.2954, 0.4738], ["O", 0.4089, 0.5343, 0.4829], ["Zn", 0.1312, 0.8808, 0.5149], ["O", 0.2036, 0.1807, 0.6011], ["O", 0.0303, 0.69, 0.6436], ["O", 0.4487, 0.796, 0.5476], ["O", 0.9413, 0.4816, 0.5748], ["Si", 0.2552, 0.1913, 0.4833], ["O", 0.322, 0.6367, 0.9073], ["O", 0.7957, 0.9458, 0.2488], ["Si", 0.8395, 0.8805, 0.8704], ["O", 0.6556, 0.3637, 0.3961], ["O", 0.5487, 0.4728, 0.3338], ["Zn", 0.9603, 0.9826, 0.2141], ["O", 0.8249, 0.7423, 0.7325], ["O", 0.7206, 0.727, 0.8768], ["O", 0.6794, 0.4105, 0.87], ["O", 0.9538, 0.9287, 0.9126], ["O", 0.2342, 0.4951, 0.4132], ["O", 0.7086, 0.0725, 0.4219], ["Zn", 0.91, 0.1887, 0.8753], ["O", 0.9343, 0.9259, 0.3257], ["O", 0.5377, 0.9775, 0.7826], ["O", 0.843, 0.3041, 0.2607], ["Si", 0.0427, 0.6873, 0.4337], ["O", 0.861, 0.3283, 0.7057], ["O", 0.3414, 0.9385, 0.2476], ["O", 0.1515, 0.1024, 0.2381], ["Zn", 0.4797, 0.0989, 0.668], ["O", 0.0344, 0.2534, 0.7335], ["O", 0.587, 0.1816, 0.4811], ["O", 0.4174, 0.2162, 0.6266], ["Si", 0.0474, 0.6197, 0.3243], ["Si", 0.3429, 0.8457, 0.4211], ["O", 0.0883, 0.2442, 0.873], ["O", 0.7821, 0.5043, 0.7241], ["Zn", 0.9711, 0.4307, 0.512], ["O", 0.1609, 0.0219, 0.3808], ["O", 0.6679, 0.014, 0.5138], ["O", 0.1734, 0.5015, 0.5095], ["O", 0.6675, 0.7421, 0.3168], ["Si", 0.3096, 0.2697, 0.6453], ["O", 0.7492, 0.3219, 0.7913], ["O", 0.5763, 0.643, 0.4057], ["Zn", 0.7889, 0.1164, 0.2502], ["O", 0.8747, 0.6801, 0.5688], ["Si", 0.8297, 0.1084, 0.3837], ["Zn", 0.8167, 0.6505, 0.5043], ["O", 0.7883, 0.2476, 0.8798], ["O", 0.3828, 0.5981, 0.6979], ["Si", 0.0449, 0.0524, 0.3603], ["Si", 0.2774, 0.5896, 0.3644], ["O", 0.0522, 0.4841, 0.7675], ["O", 0.9515, 0.0783, 0.3998], ["O", 0.3715, 0.2405, 0.5277], ["O", 0.127, 0.7326, 0.5559], ["O", 0.0575, 0.7061, 0.3734], ["O", 0.5013, 0.7279, 0.8337], ["O", 0.2887, 0.9687, 0.6767], ["O", 0.9668, 0.5281, 0.4461], ["O", 0.3577, 0.2095, 0.4361], ["O", 0.5969, 0.0752, 0.2478], ["Si", 0.5634, 0.6189, 0.4652], ["Zn", 0.2555, 0.6634, 0.5505], ["Si", 0.3686, 0.7303, 0.8585], ["Si", 0.8674, 0.8936, 0.7563], ["O", 0.2911, 0.7005, 0.6271], ["O", 0.6521, 0.5506, 0.7973], ["Si", 0.7012, 0.1407, 0.476], ["O", 0.1409, 0.041, 0.4916], ["O", 0.8941, 0.2655, 0.367], ["O", 0.7576, 0.0088, 0.3352], ["O", 0.5703, 0.701, 0.6289], ["Zn", 0.9965, 0.3391, 0.3058], ["O", 0.6393, 0.3171, 0.2987], ["Si", 0.488, 0.5749, 0.6636], ["Si", 0.1509, 0.2226, 0.269], ["Zn", 0.6481, 0.9217, 0.8181], ["O", 0.9133, 0.8924, 0.814], ["Zn", 0.7899, 0.608, 0.857], ["Si", 0.7908, 0.4066, 0.2755], ["O", 0.4179, 0.2044, 0.3469], ["Si", 0.0165, 0.3809, 0.72], ["Si", 0.3238, 0.102, 0.3902], ["O", 0.8493, 0.2742, 0.476], ["Zn", 0.5095, 0.8259, 0.6168], ["Zn", 0.2483, 0.9097, 0.7392], ["Si", 0.1122, 0.1674, 0.7374], ["H", 0.596, 0.1487, 0.2657], ["H", 0.3622, 0.3978, 0.279], ["H", 0.303, 0.8462, 0.259], ["H", 0.496, 0.0062, 0.2448], ["H", 0.0075, 0.7018, 0.8988], ["H", 0.049, 0.0016, 0.9034], ["H", 0.5548, 0.6975, 0.8532], ["H", 0.28, 0.5401, 0.9023]]}, "definitions": "The barrier for holes is the channel's valence edge less the insulator's, and that for electrons is the insulator's conduction edge less the channel's. By our own rule, the glass's valence edge passes over one filled level for every 20 anions, which in oxides usually puts it 0.2 to 0.7 eV under the highest, and with nitrogen can put it further. Its conduction edge passes over up to as many empty levels that are spread over fewer than ten atoms.", "run_times": ["r²SCAN and HSE06 on the channel in our DFT code, 2 runs (3 to 12 atoms): 24 to 45 s each on 16 vCPUs (AMD EPYC, Intel Xeon).", "melt, quench and vibrations of the glass with PET-MAD, 6 runs (122 atoms): 2,697 to 2,878 s each on 4 vCPUs (AMD EPYC).", "r²SCAN relaxation of the glass in our DFT code, 6 runs (122 atoms): 126 to 571 s each on 16 vCPUs (AMD EPYC).", "levels of the glass in our DFT code, once with HSE06 and twice with dielectric-dependent PBE0, 6 runs (122 atoms): 327 to 567 s each on 16 vCPUs (AMD EPYC, Intel Xeon).", "melt and quench of the film with PET-MAD, 16 runs (155 atoms): 1,751 to 3,048 s each on 4 vCPUs (AMD EPYC).", "relaxation of the sheet on the film with PET-MAD and D3, 16 runs (191 atoms): 225 to 1,065 s each on 4 vCPUs (AMD EPYC).", "r²SCAN+rVV10 relaxation of the stack in our DFT code, 16 runs (191 atoms): 89 to 260 s each on 16 vCPUs (AMD EPYC, Intel Xeon)."]}